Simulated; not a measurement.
{"property": "core-level binding energies and their shifts (XPS)", "surface": "bare wurtzite ZnO(10-10)", "species": "SiH2I2 (diiodosilane), after a reaction on the surface. It is split into H2ISi (bonded to the surface's O and Zn) and I (bonded to the surface's Zn). Within the adsorbate 1 I–Si bond opened. Within the slab 1 Zn–O bond opened and 1 Zn–O bond formed.", "structure_from": "r²SCAN+rVV10 in our DFT code relaxed it, after a search with a learned potential. That search was for the whole adsorbate and met this product on the way, so other products may lie lower, and the barrier to it wasn't calculated. In that functional it lies at -3.29 eV from the clean slab and the free adsorbate.", "series": ["Core levels of the products of the adsorption of the disubstituted silanes, SiH2X2, on bare wurtzite ZnO(10-10), changing the group X", "Core levels of the products of the adsorption of SiH2I2 on the bare nonpolar faces of hexagonal semiconductors, changing the compound", "Core levels of the products of the adsorption of SiH2I2 on bare oxides, changing the oxide", "Core levels of the products of the adsorption of SiH2I2 on wurtzite ZnO(10-10), changing how the surface is ended"], "slab": "The slab was cut from the bulk crystal, with 4 bilayers, of which the lowest 2 are held. Its back is bare and relaxed. Here its cell has 64 Zn, 64 O, Si, 2 H and 2 I in all, on 1.34 nm², which makes 0.75 of the added species per nm².", "definition": "A binding energy is the energy that takes one electron out of that atom's core shell, with the other electrons relaxed and the nuclei held, as in the main line of an X-ray photoelectron spectrum (XPS). It counts from the clean face's vacuum level, with the substrate's own lines held where they are on the clean face, as spectra are aligned in practice. A measured spectrum counts from the sample's Fermi level, and so lies several eV lower, so it's the distances between the lines here, the substrate's included, that compare with one. A shift is this line less the other, so that a positive one is a higher binding energy. Its initial-state part is the change in the depth of the shell's Kohn–Sham level without a hole, and its final-state part is the rest, which is negative where the hole is better screened. Satellites, multiplets and vibrations are left out.", "method": "Plane-wave PAW DFT in VASP 6.6.1, in r²SCAN, HSE06 and PBEsol, all on that one structure, with a cutoff of 450 eV, real-space projectors, Gaussian smearing of 0.05 eV, the Γ point, and the Coulomb kernel cut off across the vacuum. The PAW files are Zn, O, Si_GW, H and I. Each energy is the difference of two self-consistent total energies, with and without the hole (ΔSCF). The hole is spherical and has no spin, and the rest of the core is frozen. The runs have no spin. The electron leaves the slab. Our own classical correction turns the thin slab, with a hole in every cell, into a thick solid with one hole. It treats the hole as a charge in a layered dielectric (after Komsa and Pasquarello, Phys. Rev. Lett. 110, 095505, 2013), whose permittivity is the slab's own answer to a field in r²SCAN. With a hole the bands' fillings are held, with few or no empty bands, so VASP's warnings of too few bands and of their order are expected. The energy is minimised until a step gains under 3 meV, or for at most 16 steps (twice, if those still gain over 30), in PBEsol from the ground state's orbitals, and then in each other functional from the last one's. That aims at the state which grows out of the ground state, though where the hole pulls an empty level down, electrons can drift into it. Charges are Bader's, from critic2, and count the hole's own. They're only a rough guide to a shift, since a hole makes its atom's basin swell, and the border between two atoms of one element moves easily. So a species' gain of Bader electrons overstates what the hole draws from the slab, most of all where its atom is bonded to the surface. A bond here is a distance within about 0.4 Å of the sum of two covalent radii. For H that is 0.3 Å, so a line's fragment may be named without an H that bridges to the surface.", "scale": "The calculation gives only differences, so each functional is made to match one measured line of each element, which no shift depends on: Si 2p3/2 at 107.1 eV in SiH4 gas (our estimate from the 107.3 eV that Ozaki et al., 2016 give for Si 2p, which we take for the doublet's centre); I 3d5/2 at 627.56 eV in HI gas (as given by Beach, 1985); Zn 2p3/2 at 1021.8 eV from the Fermi level in zinc (as given by the X-Ray Data Booklet), with HSE06 made to match r²SCAN on ZnMe2 gas instead; O 1s at 539.9 eV in H2O gas (as given by Ozaki et al., 2016). ", "known_errors": "Our lab check was on OH, water and small molecules on oxides, half of them on TiO₂. r²SCAN missed 14 measured shifts between two lines of one element in one sample by 0.30 eV on average, or 11% of their mean size (HSE06 by 0.31 eV and PBEsol by 0.29 eV), and by 1.1 at most, and had the right sign in 14 of the 14 of 0.2 eV or more. It missed 4 distances between lines of unlike elements by 0.34 eV on average, or 0.16% (HSE06 by 0.26 eV and PBEsol by 0.53 eV), and by 0.5 at most. That met our own marks. It had no case like this one, with such a species on this sort of substrate, so these values' errors may be larger. The scale of Zn is set in a metallic crystal, and carries over to other materials less well. On such scales r²SCAN's binding energies of gases were off from measurements by -0.1 to +0.1 eV for Sn, -1.2 to -0.3 eV for Ti, -1.1 to -0.3 eV for Cr, +0.3 to +0.4 eV for Fe and +0.2 to +0.9 eV for Co (at most 0.3%), and no other element was tested. A distance between such a line and another element's has that error too, and shifts between like compounds should be surer. On the molecules by which we chose the PAW files, r²SCAN's shifts differed on average from those of all-electron PySCF, whose whole core relaxes, by 0.18 eV for Si (7%; 6 molecules; 0.11 eV in the final-state part alone), 0.05 eV for I (1%; 3 molecules; 0.32 eV in the final-state part alone), 0.14 eV for Zn (6%; 3 molecules; 0.29 eV in the final-state part alone) and 0.03 eV for O (2%; 8 molecules; 0.05 eV in the final-state part alone). In tests on a few insulators and semiconductors, a line moved by 0.03 eV on average and 0.16 at most with the holes twice as far apart, at the same coverage (21 holes, in PBEsol); by 0.03 eV on average and 0.10 at most with a thicker slab (9 holes, in PBEsol); by 0.01 eV on average and 0.08 at most with a finer k-mesh (15 holes, in PBEsol); by 0.03 eV on average and 0.13 at most with a cutoff of 600 eV and exact projectors (9 holes, in r²SCAN). Between our thin slabs of one compound, the distance of the substrate's own lines from each other varies by up to about 0.4 eV (0.7 in SrTiO₃). No shift of a surface species from a free molecule was checked against measurements, and such a one also has the error of the face's vacuum level. The lines are for this coverage, and include the field of the species in the other cells. In three PBEsol tests outside metals, a quarter of the coverage moved a line by 0.14 to 0.37 eV, or 14 to 27% of the species' change to the vacuum level. A line also depends on its structure: bonds 0.02 Å shorter moved one molecule's Hf 4f by 0.22 eV.", "substrate": {"about": "Its own lines are of a hole on one atom near the clean slab's middle, which is only 5 Å under its outermost atoms, moved by their initial-state shifts to the mean of that element's atoms there.", "binding_energy_eV": {"Zn 2p3/2": {"r²SCAN": 1026.1, "HSE06": 1026.16, "PBEsol": 1026.03}, "O 1s": {"r²SCAN": 535.47, "HSE06": 535.37, "PBEsol": 535.62}}, "electronic_permittivity_in_the_slab's_middle_in_r²SCAN": 4.6, "change_of_the_vacuum_level_from_the_clean_face's_in_r²SCAN_eV": -0.15}, "lines": [{"line": "Si 2p3/2", "atom": "Si1", "which_is": "Si in H2ISi, bonded to 2 H and I, and to O of the surface", "atoms_like_it_with_itself": 1, "bond_lengths_ang": {"H": [1.47, 1.47], "I": [2.59], "surface O": [1.61]}, "height_over_the_clean_face's_outermost_heavy_atom_ang": 1.8, "binding_energy_eV": {"r²SCAN": 107.03, "HSE06": 107.13, "PBEsol": 106.88}, "shifts": [{"from": "free SiH2I2's Si bonded to 2 H and 2 I", "eV": {"r²SCAN": -1.0, "HSE06": -0.94, "PBEsol": -1.08}, "initial-state_part_in_r²SCAN_eV": -0.11, "final-state_part_in_r²SCAN_eV": -0.89}], "in_r²SCAN": {"bader_charge_without_and_with_the_hole_e": [2.65, 1.93], "species'_gain_of_bader_electrons_with_the_hole": 0.36, "correction_for_the_hole's_images_already_included_eV": 2.66}}, {"line": "I 3d5/2", "atom": "I2", "which_is": "I, bonded to 2 Zn of the surface", "atoms_like_it_with_itself": 1, "bond_lengths_ang": {"surface Zn": [2.59, 2.82]}, "height_over_the_clean_face's_outermost_heavy_atom_ang": 2.2, "binding_energy_eV": {"r²SCAN": 624.94, "HSE06": 624.95, "PBEsol": 624.99}, "shifts": [{"from": "free SiH2I2's I bonded to Si", "eV": {"r²SCAN": -1.7, "HSE06": -1.69, "PBEsol": -1.66}, "initial-state_part_in_r²SCAN_eV": -0.17, "final-state_part_in_r²SCAN_eV": -1.53}], "in_r²SCAN": {"bader_charge_without_and_with_the_hole_e": [-0.43, 0.15], "species'_gain_of_bader_electrons_with_the_hole": 0.36, "correction_for_the_hole's_images_already_included_eV": 2.65}}, {"line": "I 3d5/2", "atom": "I3", "which_is": "I in H2ISi, bonded to Si, and to Zn of the surface", "atoms_like_it_with_itself": 1, "bond_lengths_ang": {"Si": [2.59], "surface Zn": [2.71]}, "height_over_the_clean_face's_outermost_heavy_atom_ang": 2.3, "binding_energy_eV": {"r²SCAN": 625.83, "HSE06": 625.86, "PBEsol": 625.77}, "shifts": [{"from": "free SiH2I2's I bonded to Si", "eV": {"r²SCAN": -0.81, "HSE06": -0.78, "PBEsol": -0.88}, "initial-state_part_in_r²SCAN_eV": 0.6, "final-state_part_in_r²SCAN_eV": -1.41}], "in_r²SCAN": {"bader_charge_without_and_with_the_hole_e": [-0.49, 0.12], "species'_gain_of_bader_electrons_with_the_hole": 0.26, "correction_for_the_hole's_images_already_included_eV": 2.67}}, {"line": "Zn 2p3/2", "atom": "Zn4", "which_is": "surface Zn bonded to 3 O, and to I of the species", "atoms_like_it_with_itself": 1, "bond_lengths_ang": {"O": [1.89, 1.96, 2.0], "species I": [2.82]}, "height_over_the_clean_face's_outermost_heavy_atom_ang": 0.0, "binding_energy_eV": {"r²SCAN": 1026.43, "HSE06": 1026.49, "PBEsol": 1026.36}, "shifts": [{"from": "the substrate's own line", "eV": {"r²SCAN": 0.32, "HSE06": 0.33, "PBEsol": 0.33}, "initial-state_part_in_r²SCAN_eV": 0.35, "final-state_part_in_r²SCAN_eV": -0.03}], "in_r²SCAN": {"bader_charge_without_and_with_the_hole_e": [1.21, 1.73], "correction_for_the_hole's_images_already_included_eV": 2.47}}, {"line": "Zn 2p3/2", "atom": "Zn5", "which_is": "surface Zn bonded to 3 O, and to I of the species", "atoms_like_it_with_itself": 2, "bond_lengths_ang": {"O": [1.91, 1.96, 1.98], "species I": [2.71]}, "height_over_the_clean_face's_outermost_heavy_atom_ang": -0.1, "binding_energy_eV": {"r²SCAN": 1026.85, "HSE06": 1026.92, "PBEsol": 1026.75}, "shifts": [{"from": "the substrate's own line", "eV": {"r²SCAN": 0.75, "HSE06": 0.76, "PBEsol": 0.72}, "initial-state_part_in_r²SCAN_eV": 0.84, "final-state_part_in_r²SCAN_eV": -0.09}], "in_r²SCAN": {"bader_charge_without_and_with_the_hole_e": [1.2, 1.74], "range_of_the_like_atoms'_initial-state_shifts_from_this_one_eV": [0.0, 0.08], "correction_for_the_hole's_images_already_included_eV": 2.48}}, {"line": "O 1s", "atom": "O6", "which_is": "surface O bonded to 2 Zn, and to Si of the species", "atoms_like_it_with_itself": 1, "bond_lengths_ang": {"Zn": [2.01, 2.02], "species Si": [1.61]}, "height_over_the_clean_face's_outermost_heavy_atom_ang": 0.2, "binding_energy_eV": {"r²SCAN": 536.57, "HSE06": 536.5, "PBEsol": 536.61}, "shifts": [{"from": "the substrate's own line", "eV": {"r²SCAN": 1.11, "HSE06": 1.13, "PBEsol": 0.99}, "initial-state_part_in_r²SCAN_eV": 0.49, "final-state_part_in_r²SCAN_eV": 0.62}], "in_r²SCAN": {"bader_charge_without_and_with_the_hole_e": [-1.5, -0.9], "correction_for_the_hole's_images_already_included_eV": 2.53}}, {"line": "O 1s", "atom": "O7", "which_is": "surface O bonded to 4 Zn", "atoms_like_it_with_itself": 1, "bond_lengths_ang": {"Zn": [1.91, 1.95, 1.97, 2.1]}, "height_over_the_clean_face's_outermost_heavy_atom_ang": -0.2, "binding_energy_eV": {"r²SCAN": 534.95, "HSE06": 534.84, "PBEsol": 535.14}, "shifts": [{"from": "the substrate's own line", "eV": {"r²SCAN": -0.52, "HSE06": -0.53, "PBEsol": -0.47}, "initial-state_part_in_r²SCAN_eV": -0.58, "final-state_part_in_r²SCAN_eV": 0.06}], "in_r²SCAN": {"bader_charge_without_and_with_the_hole_e": [-1.27, -0.8], "correction_for_the_hole's_images_already_included_eV": 2.45}}], "agreement_of_the_functionals": {"shifts_whose_sign_they_agree_on": 7, "shifts_whose_sign_they_disagree_on": 0, "their_mean_span": "0.08 eV, or 9% of the shifts' mean size"}, "clean_face's_top_atoms'_binding_energies_in_r²SCAN_eV": ["O bonded to 3 Zn, 0.0 Å deep: 534.74", "Zn bonded to 3 O, 0.3 Å deep: 1026.92", "Zn bonded to 4 O, 0.8 Å deep: 1025.75", "O bonded to 4 Zn, 1.0 Å deep: 535.83"], "structure": {"about": "In Å, with z along the outward normal. The atoms with lines are numbered, and the rest of the species and the slab's nearest atoms follow.", "cell_ang": [[12.903, 0.0, 0.0], [0.0, 10.392, 0.0], [0.0, 0.0, 22.0]], "atoms": ["Si1 0.00 0.00 0.00", "I2 1.53 -3.05 0.44", "I3 -0.91 2.37 0.53", "Zn4 3.07 -2.32 -1.81", "Zn5 -0.04 3.09 -1.94", "O6 -0.04 -0.22 -1.60", "O7 -0.01 5.00 -2.00", "H 1.35 0.17 0.56", "H -0.96 -0.82 0.76", "O 3.16 -0.43 -1.81", "Zn -1.77 5.34 -2.77", "O 1.62 -3.09 -2.86", "O 1.50 2.18 -2.72", "Zn 1.76 5.33 -2.81", "O -1.58 2.20 -2.81", "O 4.73 -3.04 -2.66", "Zn -1.66 0.24 -2.69", "Zn 1.61 0.18 -2.69", "Zn 0.06 -3.32 -1.68", "O -1.59 -3.05 -2.66", "Zn 4.80 0.11 -2.60", "O -1.66 4.75 -4.65", "O 1.61 4.69 -4.67", "Zn 1.57 2.74 -4.66", "O -3.21 -0.40 -1.78", "Zn -3.22 2.90 -2.08", "Zn -1.64 2.79 -4.70", "Zn 1.58 -2.39 -4.65", "O 3.21 4.67 -1.81", "Zn 4.78 -2.44 -4.58", "Zn 3.20 2.86 -2.14", "O -3.26 4.73 -1.79", "Zn 4.81 5.39 -2.58"]}, "run_times": ["the ground state of a slab in VASP, in PBEsol and then r²SCAN and then HSE06, with its answer to a field (133 atoms): 3,934 s on 16 vCPUs (AMD EPYC).", "a core hole of a slab in VASP, in PBEsol and then r²SCAN and then HSE06, 7 runs (133 atoms): 1,950 to 3,002 s each on 16 vCPUs (AMD EPYC, Intel Xeon)."]}